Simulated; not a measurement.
{"fragment": "CH2CH", "formula": "C2H3", "face": "RhAl(110)", "about": "Part of a network of reactions for the thermal atomic layer deposition of RhAl on itself. The slab was cut from the crystal at rev-vdW-DF2's lattice (a = 2.990 Å), and is 6.4 Å thick, with its lowest 50% of atoms held and Al and Rh outermost. In rev-vdW-DF2 it had the lowest surface energy of 8 endings of 5 low-index faces that aren't polar, each in its smallest cell, at chemical potentials midway between those of the film's equilibria with its two neighbouring solids. In rev-vdW-DF2's tests of this slab with Cl, CO and an adatom, a finer k-mesh than the energies' moved an energy of adsorption by up to 0.04 eV (2.3%), a wider cell (where the site was the same) by 0.009 eV (0.5%), and more held layers by 0.06 eV (3.7%), where the percentages are of those energies' mean size.", "method": "Plane-wave PAW DFT. rev-vdW-DF2 made the structures and vibrations, from starts that learned potentials proposed, and r²SCAN+rVV10, optB88-vdW and RPBE are single points on those structures. optB88-vdW is close kin to rev-vdW-DF2, so their agreement shows little, and RPBE has no dispersion, so it binds large fragments too weakly. A star marks what is adsorbed. Each fragment is alone in its cell on a clean face, where a film that grows is crowded and rough. Energies are electronic, with no zero-point energy unless they say so. The slab is Al32Rh32, with its lowest 32 atoms held, in a cell of 1.01 nm² by 22.5 Å, with a dipole correction. Its k-mesh is 2×2 shifted for structures and 3×3 for energies, which are extrapolated from a Gaussian smearing of 0.2 eV. Each energy had a search for lower electronic states. rev-vdW-DF2's also tested for a magnet, and the other methods have spin only where it found one. Free molecules and solids were relaxed in rev-vdW-DF2 too, in cells and meshes of their own, and each method has one cutoff for them and the slab. Atoms count as bonded within 1.22 times the sum of their covalent radii plus 0.1 Å, and hollows of different stacking aren't told apart. Wavenumbers are with the slab held still, so by the reduced mass the stretch of a bond to one of its atoms is too low, by up to about half where that atom is much the lighter.", "search": "The learned potential PET-MAD relaxed 40 starts, which were made by docking it at random sites. It then tried 16 changes to the lowest. Another learned potential relaxed 96 more starts. DFT relaxed 5 of the proposed structures.", "known_errors": ["Against 9 binding energies of H, O and small molecules on Ru, Rh and Ir, derived from measurements, the mean absolute error was 0.33 eV (29% of the mean size) in rev-vdW-DF2, 0.49 (43%) in r²SCAN+rVV10, 0.33 (29%) in optB88-vdW and 0.29 (25%) in RPBE. In rev-vdW-DF2, all of them were too strong. RPBE's error is mostly that of NH₃ and two alkanes, which it binds too weakly or not at all. In rev-vdW-DF2, 7 differences between them of over 0.2 eV (0.61 on average) were 25% off, and 100% had the right sign. So rev-vdW-DF2 missed our pass mark (0.2 eV and 25%, with differences under 50% off and 85% right in sign). Trends between faces are barely tested. No measured case had a halogen, a precursor or a large ligand, or was on Mo or a compound.", "A random 75 early fragments were searched again, about three times as hard and from another seed. In rev-vdW-DF2 that found a state over 0.1 eV lower (3% of a mean formation energy) in 6 of them, by at most 0.8 eV. The larger ones among them had had about 50 to 65 starts on PET-MAD, where later ones have 112."], "formation_energy_eV": {"reaction": "2 CH4(g) → CH2CH* + 2.5 H2(g)", "rev-vdW-DF2": 2.01, "r²SCAN+rVV10": 2.16, "optB88-vdW": 2.09, "RPBE": 2.74, "range": "0.73 eV, 32% of their mean size (0.15 eV without RPBE)", "signs": "agree"}, "in_rev-vdW-DF2": {"bonded": "C to 1 Al and 2 Rh; C to 1 Rh", "bonds_to_the_slab_Å": {"C1–Rh(s)": [2.09, 2.24], "C1–Al(s)": [2.29], "C3–Rh(s)": [2.25]}, "own_bonds_Å": {"C1–H2": 1.12, "C1–C3": 1.42, "C3–H4": 1.1, "C3–H5": 1.1}, "bader_charge_e": -0.55, "bader_charges_e": {"C1": -0.47, "H2": -0.02, "C3": -0.11, "H4": 0.04, "H5": 0.01}, "work_function_eV": {"clean": 5.05, "with_it": 4.76}, "d_band_centre_of_the_bonded_atoms_when_clean_eV": -1.61, "largest_move_of_a_slab_atom_Å": 0.16, "wavenumbers_cm-1": "133 219 260 347 463 681 829 912 963 1195 1221 1450 2748 2980 3050", "poses_and_their_eV_above_it_on_the_structures_mesh": [["C to 1 Al and 2 Rh; C to 1 Rh", 0.0], ["C to 1 Al and 2 Rh; C to 1 Rh", 0.1], ["C to 1 Al and 1 Rh; C to 1 Rh", 0.23], ["C to 1 Al and 1 Rh", 0.38], ["C to 1 Al and 1 Rh", 0.43]], "structure_Å": "C1 0.00 0.00 1.48; H2 0.82 -0.59 1.96; C3 -0.14 1.27 2.10; H4 0.60 1.60 2.83; H5 -1.14 1.69 2.28; Al(s) 1.45 -0.86 -0.07; Rh(s) 0.48 1.58 -0.04; Rh(s) -1.21 -0.70 -0.08"}, "run_times": ["a search for a fragment's poses with the learned potential PET-MAD (69 atoms): 73 s on 16 vCPUs (AMD EPYC).", "relaxations with a learned potential, and not DFT (69 atoms): 6 s on one shared H100.", "rev-vdW-DF2 relaxation of a slab, 6 runs (64 to 69 atoms): 21 to 365 s each on 16 vCPUs (AMD EPYC, Intel Xeon).", "rev-vdW-DF2 single point on a slab, with a search for lower electronic states, 3 runs (64 to 69 atoms): 12 to 139 s each on 16 vCPUs (AMD EPYC).", "r²SCAN+rVV10 single point on a slab, with a search for lower electronic states, 2 runs (64 to 69 atoms): 55 to 77 s each on 16 vCPUs (AMD EPYC).", "optB88-vdW single point on a slab, with a search for lower electronic states, 2 runs (64 to 69 atoms): 19 to 29 s each on 16 vCPUs (AMD EPYC).", "RPBE single point on a slab, with a search for lower electronic states, 2 runs (64 to 69 atoms): 16 to 52 s each on 16 vCPUs (AMD EPYC, Intel Xeon).", "rev-vdW-DF2 force constants of an adsorbate by finite differences in the DFT code (69 atoms): 374 s on 16 vCPUs (Intel Xeon)."]}